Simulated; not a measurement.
{"subject": "Diffusion of one Sb adatom on bare wurtzite ZnO(10-10)", "series": ["Adatoms on bare wurtzite ZnO(10-10), in which the adatom changes", "Sb adatoms on bare faces of compounds and semiconductors, in which the substrate changes"], "substrate": "The cell has Zn₆₄O₆₄ and one adatom, in 12.90 × 10.39 Å at 90°, and is 24.8 Å high. The slab was cut from the bulk crystal, with 4 bilayers, of which the lowest 2 are held. Its back is bare. Its lattice constants are r²SCAN+rVV10's. The clean slab was relaxed in each semilocal method, also from one random shake, which found nothing lower by over 0.02 eV.", "method": {"r²SCAN+rVV10": "Plane-wave PAW in the DFT code, with a cutoff of 570 eV (the middle of a smooth one), 2 × 2 k-points shifted off Γ, Gaussian smearing of 0.01 eV extrapolated to zero, and a dipole correction. Spin is collinear, with a free moment. Each site and saddle is converged to 0.03 eV/Å on DFT's own forces, and each saddle's DFT curvature along its path is negative or nearly zero, unless a doubt says otherwise. Forces had an SCF tolerance of 1e-6 eV an atom, which is looser than the default. Each energy had the default, and the program's search for lower electronic states.", "rev-vdW-DF2": "Converged in the same way in the same cell, with a cutoff of 510 eV. r²SCAN+rVV10's points didn't give its barriers, so it had a search of its own, from those paths.", "PBEsol": "Converged in the same way in the same cell, with a cutoff of 510 eV. r²SCAN+rVV10's points didn't give its barriers, so it had a search of its own, from those paths.", "HSE06+D3(BJ)": "Single points on r²SCAN+rVV10's structures, at 510 eV, with the search for lower electronic states. D3 has its published weights, under which its coefficients can jump along a path, so the barriers are HSE06's without it. Only each route's highest saddle was repeated.", "search": "The learned potential PET-MAD-S v1.6.0 and then PET-OMat-S v1.0.0, corrected to this case's 144 r²SCAN+rVV10 points, proposed the structures. From 18 unlike places it found 5 sites and traced 12 paths between sites. Exchange with the surface's atoms isn't covered. Every energy here is DFT's, but which sites a saddle joins, and the stability of each point in other directions, rest on that corrected potential. One more round let routes stop at minima beneath the surface that lie above the lowest site, and gave no clearly lower route on the corrected potential.", "left_out": "The energies have no zero-point or thermal part, and no spin–orbit coupling. The cell is neutral, and the surface has no defects but those named."}, "known_errors": ["Against 87 measured barriers on flat faces, mostly of metals, r²SCAN+rVV10's median error is 26% (0.08 eV), more often too high than too low, which misses our mark of 20%. Between cases that share an adatom or a substrate and differ by over 0.1 eV, it has the right order in 169 of 186 pairs, with a mean error of 47% of the mean difference. The measurements have errors too, and those of different laboratories sometimes differ severalfold. Only 9 of them aren't on metals (Ge(001), Si(001), TiO2(110), graphene), and there the median error is 31% (0.09 eV), or 26% in PBEsol.", "Against 26 measured adsorption energies of metal atoms, nearly all on metals, r²SCAN+rVV10's median error is 26% (0.53 eV; always guessing the measured median gives 15%), and it binds too strongly in 21. That misses our mark of 10%.", "A harder search from other starts, begun on another potential, was made for 19 random cases of this sort (4 slower ones, on the less symmetric faces above all, had not ended, and may do worse). It changed 1 of 18 barriers by over 0.03 eV (+0.12 eV), and 3 more had a value in only one of the searches. Rearranged structures are only met by chance, and it met one over 0.1 eV below the usual search's lowest in 4 of those cases. In one its lowest site was 0.1 eV (3%) lower.", "Thicker or wider slabs of this sort weren't tried with an adatom."], "meanings": "An adsorption energy is from the clean slab and the free atom, and is negative where the atom binds. A barrier for hopping is the highest saddle on the lowest route that was found from the adatom's lowest site to a copy of it, less that site's energy. A structure counts as rearranged, and not as a site, if an atom of the slab has left its place, or if the adatom lies over 2 Å below where it would touch the slab from above (by covalent radii).", "doubts": ["Some of these results are doubtful; see the notes after them."], "energies_eV": {"barrier for hopping, in the easiest direction": {"r²SCAN+rVV10": 0.726, "rev-vdW-DF2": 0.553, "HSE06": 0.785}, "barrier for hopping, in any other direction": {"r²SCAN+rVV10": 1.203, "PBEsol": 1.286, "HSE06": 1.475}, "adsorption energy": {"r²SCAN+rVV10": -1.809, "rev-vdW-DF2": -1.918, "PBEsol": -1.846, "HSE06+D3(BJ)": -1.866}}, "not_found": ["The barrier for hopping in the easiest direction isn't given in PBEsol, as PBEsol's lowest route misses r²SCAN+rVV10's saddle, though it converged that at 0.39 eV. That route's top lies 0.54 eV above the site.", "rev-vdW-DF2 has no barrier for hopping in any other direction, as it didn't converge on a saddle at the top of the path."], "agreement_between_methods": ["The barrier for hopping spans 0.232 eV among these 3 methods, or 34% of their mean size.", "The adsorption energy spans 0.109 eV among these 4 methods, or 6% of their mean size.", "They agree on the sign of each energy that more than one of them gives."], "rates_per_second": {"about": "At 25, 100, 250 and 400 °C, for crossing one copy of that saddle from the site that its barrier counts from, by transition-state theory with no tunnelling or recrossing. Every method takes r²SCAN+rVV10's prefactors, which treat the adatom alone, on a held slab, as a quantum harmonic oscillator. The prefactors haven't been checked against measurements, and an error of 0.1 eV in a barrier changes a rate 49-fold at 25 °C and 5.6-fold at 400 °C.", "hopping, in the easiest direction": {"prefactor": "2.1e12, 2.1e12, 2.1e12, 2.1e12 (from vibrations of 1.3, 3.4 and 4.9 THz at the site, and 2.6 and 4.2 THz across the saddle)", "r²SCAN+rVV10": "1.1e0, 3.3e2, 2.1e5, 7.6e6", "rev-vdW-DF2": "9.4e2, 7.1e4, 9.7e6, 1.5e8", "HSE06": "1.1e-1, 5.2e1, 5.7e4, 2.7e6", "fastest_over_slowest": "8.3e3, 1.4e3, 1.7e2, 55"}, "hopping, in any other direction": {"prefactor": "2.1e12, 2.1e12, 2.1e12, 2.1e12 (assumed to be that for hopping in the easiest direction, so these rates may be tenfold off or more)", "r²SCAN+rVV10": "9.7e-9, 1.2e-4, 5.3e0, 2.0e3", "PBEsol": "3.8e-10, 8.9e-6, 8.5e-1, 4.9e2", "HSE06": "2.4e-13, 2.5e-8, 1.3e-2, 1.9e1", "fastest_over_slowest": "4.0e4, 4.7e3, 4.2e2, 1.1e2"}}, "routes_in_r²SCAN+rVV10": {"barrier for hopping, in the easiest direction": "The route runs along [1-210]. On the corrected potential the route has 3 moves, of 1.9, 3.2 and 1.9 Å, and advances by (-3.2, 0.0) Å.", "barrier for hopping, in any other direction": "The route runs across [1-210]. On the corrected potential the route has 5 moves, of 1.6, 1.0, 2.6, 1.4 and 0.9 Å, and advances by (0.0, -5.2) Å. At its highest saddle it is mostly the surface's atoms that move."}, "sites_and_saddles_in_r²SCAN+rVV10": {"lowest site": {"nearest_neighbours_A": "1 O at 2.11, 1 Zn at 2.62", "height_over_the_clean_slab's_outermost_atom_A": 1.84, "most_displaced_atom_of_the_slab": "Zn, by 0.62 Å", "adatom's_Bader_charge_e": 0.36, "adatom's_Hirshfeld_moment_muB": 0.84, "cell's_moment_muB": 1.0, "highest_filled_and_lowest_empty_level_at_the_sampled_k_points_from_the_vacuum_eV": {"r²SCAN+rVV10": [-5.29, -4.12], "HSE06+D3(BJ)": [-5.55, -3.69]}, "atoms_around_the_adatom_A": "Sb 0.00 0.00 0.00; O 0.00 -1.09 -1.80; Zn 0.00 2.08 -1.60; Zn -1.69 -0.44 -2.76; Zn 1.69 -0.44 -2.76; O -1.59 1.48 -2.82; O 1.59 1.48 -2.82; Zn 0.00 -2.96 -2.16; O 3.19 -1.15 -1.83; O -3.19 -1.15 -1.84"}, "saddle of the hop in the easiest direction": {"energy_over_the_lowest_site_eV": 0.726, "nearest_neighbours_A": "1 O at 2.30, 1 O at 2.31, 1 Zn at 2.69, 1 Zn at 2.70, 1 Zn at 3.12", "height_over_the_clean_slab's_outermost_atom_A": 1.71, "most_displaced_atom_of_the_slab": "Zn, by 0.42 Å", "adatom's_Bader_charge_e": 0.47, "adatom's_Hirshfeld_moment_muB": 0.48, "cell's_moment_muB": 1.0, "highest_filled_and_lowest_empty_level_at_the_sampled_k_points_from_the_vacuum_eV": {"r²SCAN+rVV10": [-4.59, -4.15], "HSE06+D3(BJ)": [-4.67, -3.75]}, "adatom's_rough_share_of_the_motion_along_the_path": 0.7, "atoms_around_the_adatom_A": "Sb 0.00 0.00 0.00; O 1.42 0.58 -1.72; O -1.43 0.58 -1.72; Zn 1.50 -1.45 -1.71; Zn -1.50 -1.45 -1.71; Zn -0.01 1.22 -2.87; O 0.00 -2.07 -2.81; Zn 3.16 1.13 -2.46; Zn -3.17 1.13 -2.46; O 0.00 3.17 -2.73"}, "saddle of the hop in another direction": {"energy_over_the_lowest_site_eV": 1.203, "nearest_neighbours_A": "1 O at 2.07, 1 O at 2.16, 1 Zn at 2.52, 1 Zn at 2.86", "height_over_the_clean_slab's_outermost_atom_A": 1.33, "most_displaced_atom_of_the_slab": "Zn, by 0.82 Å", "adatom's_Bader_charge_e": 0.94, "adatom's_Hirshfeld_moment_muB": 0.0, "highest_filled_and_lowest_empty_level_at_the_sampled_k_points_from_the_vacuum_eV": {"HSE06+D3(BJ)": [-3.56, -3.43]}, "adatom's_rough_share_of_the_motion_along_the_path": 0.05, "atoms_around_the_adatom_A": "Sb 0.00 0.00 0.00; O -0.78 -1.40 -1.31; O 0.80 0.82 -1.83; Zn -1.26 1.95 -0.97; Zn 1.01 -1.04 -2.46; O 2.39 -1.67 -1.34; Zn 2.39 1.87 -1.57; Zn -2.52 -0.81 -2.22; O -2.52 1.13 -2.29; Zn -0.84 -3.30 -1.63; O -0.95 3.74 -1.31"}, "other site 1": {"energy_over_the_lowest_site_eV": 0.096, "nearest_neighbours_A": "1 O at 2.02, 1 Zn at 2.57", "height_over_the_clean_slab's_outermost_atom_A": 1.87, "most_displaced_atom_of_the_slab": "Zn, by 1.17 Å, with its neighbours 2 O at 2.03, 1 O at 2.19, 1 Sb at 2.57, 2 Zn at 2.79 Å", "adatom's_Bader_charge_e": 0.48, "adatom's_Hirshfeld_moment_muB": 0.81, "cell's_moment_muB": 1.0, "highest_filled_and_lowest_empty_level_at_the_sampled_k_points_from_the_vacuum_eV": {"r²SCAN+rVV10": [-5.11, -4.19]}, "atoms_around_the_adatom_A": "Sb 0.00 0.00 0.00; O 0.00 1.12 -1.68; Zn 0.00 -2.01 -1.60; Zn 1.60 1.43 -2.70; Zn -1.60 1.43 -2.70; O 1.60 -1.87 -2.84; O -1.60 -1.87 -2.84; O 3.20 0.82 -1.87; O -3.20 0.82 -1.87; Zn 3.14 -1.01 -2.16; Zn -3.15 -1.01 -2.16"}}, "in_the_other_searches": {"rev-vdW-DF2": {"lowest site": {"nearest_neighbours_A": "1 O at 2.13, 1 Zn at 2.65", "size_of_the_adatom's_moment_muB": 0.84}, "saddle of the easiest hop": {"nearest_neighbours_A": "2 O at 2.14, 1 Zn at 2.86", "size_of_the_adatom's_moment_muB": 0.08}}, "PBEsol": {"lowest site": {"nearest_neighbours_A": "1 O at 2.11, 1 Zn at 2.62", "size_of_the_adatom's_moment_muB": 0.83}, "saddle of the easiest hop": {"nearest_neighbours_A": "2 O at 2.13, 1 Zn at 2.81", "size_of_the_adatom's_moment_muB": 0.08}}}, "clean_surface": {"band_edges_on_a_Γ_centred_2x2_mesh_from_the_vacuum_eV": {"r²SCAN+rVV10": [-5.91, -4.65], "HSE06+D3(BJ)": [-6.7, -4.17]}, "the_same_at_the_k_points_of_the_adatom's_runs,_which_can_miss_the_edges": {"r²SCAN+rVV10": [-6.07, -4.2], "HSE06+D3(BJ)": [-6.86, -3.74]}}, "free_atom": {"moment_muB": {"r²SCAN+rVV10": 3.0, "rev-vdW-DF2": 3.0, "PBEsol": 3.0, "HSE06+D3(BJ)": 3.0}}, "notes_on_the_results": {"doubts": ["The search in r²SCAN+rVV10 ended with a site or path that DFT hadn't converged and that might change a barrier.", "In r²SCAN+rVV10 the routes are those of an earlier round of the search. The last round's corrected potential lost one of them, or put its site or top at a point that DFT hadn't converged, within 0.1 eV.", "The separate search in rev-vdW-DF2 gave a lower barrier for hopping in the easiest direction. Its saddle isn't quite r²SCAN+rVV10's, so the difference may be a missed path's, and not the functional's.", "In r²SCAN+rVV10 the saddle of the hop in another direction has partly filled or nearly touching levels, so the energy and moment there may depend on the cell and the k-mesh, and no polaron was sought.", "For the saddle of the hop in another direction, the program warned in HSE06+D3(BJ) that the gap may close between the k-points.", "In PBEsol the spin differs between a site and its saddle. The barrier assumes that it changes freely, and a crossing of the two states elsewhere on the path could lie higher."]}, "run_times": ["r²SCAN+rVV10 relaxation of a clean slab (128 atoms): 177 s on 16 vCPUs (AMD EPYC).", "search for sites and paths on the learned potential PET-MAD-S v1.6.0 (129 atoms): 361 s on 16 vCPUs (AMD EPYC).", "r²SCAN+rVV10 single points that steer the search in the DFT code, 17 runs (129 atoms): 14 to 34 s each on one H100.", "search for sites and paths on the learned potential PET-OMat-S v1.0.0, corrected to the DFT points so far, 29 runs (129 atoms): 167 to 1,793 s each on 16 vCPUs (AMD EPYC, Intel Xeon).", "r²SCAN+rVV10 points that settle a minimum, and its search for lower states, in the DFT code, 4 runs (129 atoms): 55 to 82 s each on one H100.", "r²SCAN+rVV10 points that settle a saddle, and its search for lower states, in the DFT code, 15 runs (129 atoms): 49 to 254 s each on one H100.", "r²SCAN+rVV10 single point of a clean slab, with the search for lower states, in the DFT code (128 atoms): 124 s on 16 vCPUs (AMD EPYC).", "r²SCAN+rVV10 states of a free atom in the DFT code (1 atoms): 58 s on 8 vCPUs (AMD EPYC).", "r²SCAN+rVV10 single point of a clean slab, for its band edges, in the DFT code (128 atoms): 7 s on one H200.", "r²SCAN+rVV10 single points for the adatom's vibrations in the DFT code, 2 runs (129 atoms): 29 to 35 s each on one H100.", "rev-vdW-DF2 relaxation of a clean slab, 2 runs (128 atoms): 33 to 136 s each on 16 vCPUs (AMD EPYC).", "rev-vdW-DF2 single point of a clean slab, with the search for lower states, in the DFT code (128 atoms): 88 s on 16 vCPUs (AMD EPYC).", "rev-vdW-DF2 states of a free atom in the DFT code (1 atoms): 109 s on 8 vCPUs (Intel Xeon).", "rev-vdW-DF2 points that settle a minimum, and its search for lower states, in the DFT code, 3 runs (129 atoms): 31 to 40 s each on one H100.", "rev-vdW-DF2 points that settle a saddle, and its search for lower states, in the DFT code, 18 runs (129 atoms): 41 to 273 s each on one H100.", "rev-vdW-DF2 single points that steer the search in the DFT code, 14 runs (129 atoms): 14 to 40 s each on one H100.", "PBEsol relaxation of a clean slab, 2 runs (128 atoms): 18 to 107 s each on 16 vCPUs (AMD EPYC).", "PBEsol single point of a clean slab, with the search for lower states, in the DFT code (128 atoms): 101 s on 16 vCPUs (AMD EPYC).", "PBEsol states of a free atom in the DFT code (1 atoms): 46 s on 8 vCPUs (Intel Xeon).", "PBEsol points that settle a minimum, and its search for lower states, in the DFT code, 5 runs (129 atoms): 32 to 85 s each on one H100.", "PBEsol points that settle a saddle, and its search for lower states, in the DFT code, 10 runs (129 atoms): 38 to 87 s each on one H100.", "PBEsol single points that steer the search in the DFT code, 11 runs (129 atoms): 15 to 24 s each on one H100.", "HSE06+D3(BJ) single point of a clean slab, with the search for lower states, in the DFT code (128 atoms): 51 s on one H200.", "HSE06+D3(BJ) states of a free atom in the DFT code (1 atoms): 38 s on 8 vCPUs (Intel Xeon).", "HSE06+D3(BJ) single point of a clean slab, for its band edges, in the DFT code (128 atoms): 11 s on one H200.", "HSE06+D3(BJ) single points, with the search for lower states, in the DFT code (129 atoms): 165 s on one H100."]}